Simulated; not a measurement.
{"formula": "CrPd6Cu", "space_group": "P4/mmm", "property": "orbital make-up of the electronic states", "method": {"name": "r²SCAN, with Löwdin's projections of the states", "program": "our DFT code", "known_error": "In our tests on 61 crystals, our DFT code and VASP agreed within 0.05 eV on a centre and 1 point on a share nine times in ten, but another choice of orbitals often changes a share by 10 to 60% of itself, and typically moves a centre by 0.1 eV, or by 0.3 for an early metal's d and 0.7 for a metal's p."}, "notes": ["Our DFT code projects the states on free atoms' orbitals, made orthogonal by Löwdin's method, and our own script averages over energy, so counts and shares are approximate.", "A shell's centre is the mean energy of the middle 80% of its filled states, over all its element's atoms, and its marks are the means around their 10% and 90% points. Its count includes its share of the bonds, so a formally empty shell has one too.", "Energies are from the Fermi level, and states are counted down to −12 eV, or −17 for Cr 3d. A shell may have gaps between its marks, so its centre is a mean and needn't be a level. Weight in a distant band can pull a mark far out, and the centre too.", "Densities of states are of both spins, and are converged to about 5%, except beside narrow peaks and in dips. Those at the Fermi level are averaged over about 0.1 eV, so beside a steep edge they take in its tail.", "The rest of the states lies in shells that aren't named, such as most elements' outer s, or in no orbital, as between the atoms. Most metals' empty p shells aren't projected on, so their neighbours' counts and shares take in part of that weight.", "The remaining notes are on the crystal's structure and ground state.", "r²SCAN puts the magnetic metals Cr, Fe and Co too low in energy beside many of their compounds, so one that has been made can seem unstable, most of all where that element is among its competing phases.", "r²SCAN can give a metal moments that are too large, or that the real one lacks, and can choose the wrong order."], "structure": {"cell": {"a": 3.868, "c": 7.72}, "sites": [["Cr", "1a", 0, 0, 0], ["Pd", "1c", 0.5, 0.5, 0], ["Pd", "1d", 0.5, 0.5, 0.5], ["Pd", "4i", 0, 0.5, 0.2515], ["Cu", "1b", 0, 0, 0.5]], "relaxed_in": "r²SCAN", "starting_structure": "a calculated one from the Alexandria database"}, "values": {"filled_shells": {"Cr 3d": {"electrons_per_atom": 4.8, "centre_eV": -1.85, "lower_mark_eV": -4.4, "upper_mark_eV": -0.3}, "Pd 4d": {"electrons_per_atom": 9.3, "centre_eV": -2.73, "lower_mark_eV": -4.7, "upper_mark_eV": -0.7}, "Cu 3d": {"electrons_per_atom": 9.8, "centre_eV": -1.98, "lower_mark_eV": -3.6, "upper_mark_eV": -0.8}}, "states_at_the_fermi_level_per_eV_per_atom": 1.24, "mean_states_per_eV_per_atom_in_ranges_from_the_fermi_level": {"−1.5 to 0 eV": 1.67, "−0.3 to 0 eV": 1.47, "0 to 0.3 eV": 0.86, "0 to 1.5 eV": 0.43}, "shares_at_the_fermi_level_percent": {"Pd 4d": 78, "Cr 3d": 14, "Cu 3d": 2, "the rest": 6}, "states_at_the_fermi_level_per_eV_per_atom_of_its_element": {"Cr 3d": 1.34, "Pd 4d": 1.28, "Cu 3d": 0.24}}, "ground_state": {"method": "r²SCAN", "program": "our DFT code", "energy_above_hull_meV_per_atom": 5, "magnetic_order": "antiferromagnetic"}, "notes_on_the_results": {"notes": ["Within 1.5 eV of the Fermi level the density of states, per eV and atom and averaged over about 0.1 eV, is highest (2.16) at the lower end of that range. Within 1.5 eV of the Fermi level it is lowest (0.27) at the upper end of that range."]}, "run_times": {"this_property": ["Our DFT code, r²SCAN single point with density of states (16 atoms, 7×7×7 k-mesh, 13×13×13 k-mesh for the density of states, spin-polarised): 49 s on 16 vCPUs (AMD EPYC)."]}}